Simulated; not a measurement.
{"formula": "Pd7InSe2", "space_group": "I4/mmm", "property": "orbital make-up of the electronic states", "method": {"name": "r²SCAN, with Löwdin's projections of the states", "program": "our DFT code", "known_error": "In our tests on 61 crystals, our DFT code and VASP agreed within 0.05 eV on a centre and 1 point on a share nine times in ten, but another choice of orbitals often changes a share by 10 to 60% of itself, and typically moves a centre by 0.1 eV, or by 0.3 for an early metal's d and 0.7 for a metal's p."}, "notes": ["Our DFT code projects the states on free atoms' orbitals, made orthogonal by Löwdin's method, and our own script averages over energy, so counts and shares are approximate.", "A shell's centre is the mean energy of the middle 80% of its filled states, over all its element's atoms, and its marks are the means around their 10% and 90% points. Its count includes its share of the bonds, so a formally empty shell has one too.", "Energies are from the Fermi level, and states are counted down to −12 eV, or −17 for In 5s, In 5p and Se 4p. A shell may have gaps between its marks, so its centre is a mean and needn't be a level. Weight in a distant band can pull a mark far out, and the centre too.", "Densities of states are of both spins, and are converged to about 5%, except beside narrow peaks and in dips. Those at the Fermi level are averaged over about 0.1 eV, so beside a steep edge they take in its tail.", "The rest of the states lies in shells that aren't named, such as most elements' outer s, or in no orbital, as between the atoms. Most metals' empty p shells aren't projected on, so their neighbours' counts and shares take in part of that weight.", "These states are calculated without spin–orbit coupling, which would split In 5p and Se 4p."], "values": {"filled_shells": {"Pd 4d": {"electrons_per_atom": 9.3, "centre_eV": -2.85, "lower_mark_eV": -4.9, "upper_mark_eV": -1.2}, "In 5s": {"electrons_per_atom": 1.2, "centre_eV": -6.19, "lower_mark_eV": -7.9, "upper_mark_eV": -1.0}, "In 5p": {"electrons_per_atom": 1.9, "centre_eV": -3.8, "lower_mark_eV": -5.8, "upper_mark_eV": -1.3}, "Se 4p": {"electrons_per_atom": 4.3, "centre_eV": -5.45, "lower_mark_eV": -6.8, "upper_mark_eV": -0.9}}, "states_at_the_fermi_level_per_eV_per_atom": 0.57, "mean_states_per_eV_per_atom_in_ranges_from_the_fermi_level": {"−1.5 to 0 eV": 0.7, "−0.3 to 0 eV": 0.64, "0 to 0.3 eV": 0.42, "0 to 1.5 eV": 0.41}, "shares_at_the_fermi_level_percent": {"Pd 4d": 62, "Se 4p": 26, "In 5p": 2, "In 5s": 1, "the rest": 8}, "states_at_the_fermi_level_per_eV_per_atom_of_its_element": {"Pd 4d": 0.51, "In 5s": 0.082, "In 5p": 0.096, "Se 4p": 0.75}}, "structure": {"cell": {"a": 4.082, "c": 20.321}, "sites": [["Pd", "2a", 0, 0, 0], ["Pd", "4d", 0, 0.5, 0.25], ["Pd", "8g", 0, 0.5, 0.0961], ["In", "2b", 0, 0, 0.5], ["Se", "4e", 0, 0, 0.1715]], "relaxed_in": "r²SCAN", "starting_structure": "a calculated one from the Alexandria database"}, "ground_state": {"method": "r²SCAN", "program": "our DFT code", "energy_above_hull_meV_per_atom": 58, "magnetic_order": "none"}, "notes_on_the_results": {"notes": ["Within 1.5 eV of the Fermi level the density of states, per eV and atom and averaged over about 0.1 eV, is highest (1.05) at the lower end of that range. Within 1.5 eV of the Fermi level it is lowest (0.28) at +1.40 eV."]}, "run_times": {"this_property": ["Our DFT code, r²SCAN single point with density of states (10 atoms, 9×9×9 k-mesh, 16×16×16 k-mesh for the density of states): 28 s on 16 vCPUs (AMD EPYC)."]}}